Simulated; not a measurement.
{"formula": "RbCrSnTe3", "space_group": "P2_1/m", "property": "magnetocrystalline anisotropy and orbital moments", "method": {"name": "r²SCAN with spin–orbit coupling, in the projected form, by second variation", "program": "dft", "known_error": "On insulators with first-row d³ or high-spin d⁵ ions in our tests, it missed the measured anisotropy by up to 0.35 meV per magnetic atom. On eight of those in the DFT code, second variation missed by up to 0.13 meV, which was half of that crystal's measured value, and gave the wrong sign for one with a tiny anisotropy. r²SCAN has no unique form for spins that can tilt. On 60 random magnets with small cells, in the DFT code but with older PAW data and coarser k-meshes, the spin–orbit part in its multicollinear form, which we trust less, differed from the projected form's by a median of 21%, and had the other sign for 6. In the projected form, second variation came within 10% of self-consistent runs for 56 of the 58 of those that had both."}, "notes": ["These values belong to the calculated collinear order, which may well not be the real one, and another order would have others.", "The anisotropy is for 0 K, and includes the dipolar energy. We haven't tested the orbital moments against measurements.", "An element's sites are numbered as they come in the structure.", "The remaining notes are on the crystal's structure and ground state.", "r²SCAN+rVV10 can choose the wrong magnetic order, or give one to a crystal that really has none."], "caution": "Some of these results are doubtful; see the notes after them.", "values": {"anisotropy_constant_MJ_per_m3": 0.19, "anisotropy_energy_meV_per_magnetic_atom": 0.24, "easy_axis": "b", "hard_axis": "[1 0 −4]", "direction_is_clear_of_the_known_error": false, "spin_magnetisation_T": 0.17, "orbital_moments_μB": {"spins along b": {"Cr": 0.023, "Te1": 0.005, "Te2": 0.03, "Te3": 0.006}, "spins along [1 0 0.44]": {"Cr": 0.025, "Te1": 0.006, "Te2": 0.027, "Te3": 0.005}}}, "structure": {"cell": {"a": 9.271, "b": 4.195, "c": 11, "beta": 109.82}, "sites": [["Rb", "2e", 0.2078, 0.25, 0.2483], ["Cr", "2e", 0.6314, 0.25, 0.1539], ["Sn", "2e", 0.1306, 0.25, 0.5508], ["Te", "2e", 0.1514, 0.25, 0.813], ["Te", "2e", 0.5764, 0.25, 0.8956], ["Te", "2e", 0.6404, 0.25, 0.4168]], "relaxed_in": "r²SCAN+rVV10", "starting_structure": "a calculated one from the Alexandria database"}, "ground_state": {"method": "r²SCAN+rVV10", "program": "dft", "energy_above_hull_meV_per_atom": 22, "magnetic_order": "ferromagnetic", "kind_of_order_is_decided_in_this_method": false}, "notes_on_the_results": {"notes": ["Spin–orbit coupling is added to the collinear state by second variation. In r²SCAN the spin moments within atomic spheres are Cr 3.20, Te1 −0.08, Te2 −0.18, Te3 −0.03 μB. Without spin–orbit coupling, and on a rough k-mesh, the gap is about 0.4 eV.", "The easiest direction comes out as b. Spins along [1 0 0.44] cost 0.243 meV per magnetic atom more, and along [1 0 −4], the hardest, 0.490. The barrier between the first two is K = 0.193 MJ/m³, to within about 0.005 from the k-points and their smearing. In our tests on insulators semilocal functionals have missed by as much as this K, so which direction is easiest is in some doubt.", "In meV per magnetic atom, the energy along [1 0 0.44] less that along b is made of +0.224 from spin–orbit coupling in second variation and +0.018 from the dipolar fields between the atoms (without a sample's shape). Half the change in each element's spin–orbit energy is Rb +0.001, Cr −0.036, Sn −0.019, Te +0.245. That splits what two elements cause together equally between them, and would add up to the first part if second order were exact.", "Orbital moments are means over a site's atoms, projected on orthogonalised (Löwdin) atomic orbitals, in second variation, and positive where parallel to the atom's spin.", "The anisotropy field 2|K|/M would be 2.79 T and the hardness 2.84, but no field, magnetic hardness or energy product is given as a value where μ₀M is under 0.2 T.", "The dipolar part is summed over the spin density of the run without spin–orbit coupling. It leaves out each atom's field on itself, taking an atom to be all the points that lie nearest to it. With touching spheres as the atoms, it would be +0.017 meV per magnetic atom, in place of +0.018.", "In its projected form, r²SCAN sees the spin density only along the direction that is being tested, so a tilt of the spins away from that direction has no exchange field.", "The finest k-mesh has 384 points, with a smearing of 0.05 eV. The directions are compared by their free energies at that smearing. The PAW data and the cutoff, of 528 eV, are the defaults of the DFT code.", "The remaining notes are on the crystal's structure and ground state.", "The magnetic order is undecided, since the lowest states are too close to rank with confidence.", "The gap depends on the order: in r²SCAN+rVV10 and on the same k-points, another state, with opposed spins and no net moment, has a gap that is 0.11 eV wider.", "Calculated moments can open a gap as narrow as this crystal's in one that is really a metal, as r²SCAN's do in TaSe₂, though a real gap may also be wider."]}, "run_times": {"this_property": ["r²SCAN single point (12 atoms, 48 k-points, spin-polarised): 25 s on 4 vCPUs (Intel Xeon).", "NumPy and SciPy, dipolar sum over the spin density: 9 s on 4 vCPUs (Intel Xeon).", "r²SCAN single point with force-theorem magnetic anisotropy, continued from the converged state, 2 runs (12 atoms, 48 k-points, spin-polarised): 77 s and 4.2 min (384-point k-mesh for the non-self-consistent bands) on 4 vCPUs (Intel Xeon).", "Together these used 24 vCPU-minutes."]}}